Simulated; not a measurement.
{"formula": "PrZnSn", "space_group": "P6_3/mmc", "property": "electric field gradients and quadrupole couplings", "method": {"name": "r²SCAN", "program": "our DFT code", "known_error": "In our tests on 74 crystals, 83 quadrupole couplings of various elements lay typically 10% from the measured ones, and within 25% four times in five, though small ones can be far off."}, "notes": ["The gradients are for atoms at rest. Vzz is the tensor's principal value of largest size. A coupling is the size of eQVzz/h, for the isotope's tabulated quadrupole moment Q (Stone, IAEA, INDC(NDS)-0833, 2021). A site's number counts its element's sites in the structure's order.", "Spin–orbit coupling is left out, which can move the gradients at and beside Sn. In our tests it moved some heavy elements' by next to nothing, and Bi's in Bi₂Se₃ by over half.", "In our tests on five metals of lanthanides with 4f in the core, each relaxed in both codes, our DFT code's and VASP's gradients at atoms other than the lanthanide and Pt differed by up to a quarter, and small ones and their asymmetries by more.", "Any hyperfine field from the 4f moments of Pr is left out.", "The remaining notes are on the crystal's structure and ground state.", "Pr is calculated as trivalent, with its 4f electrons held in the core, so their moment and levels are left out. Its PAW file is pslibrary's, regenerated with an added f projector that was set by agreement with VASP.", "The ground state's values with spin–orbit coupling are our DFT code's without it, plus the changes that VASP finds in r²SCAN, since our DFT code can't add it with our PAW files that hold 4f electrons in the core."], "caution": "Some of these results are doubtful; see the notes after them.", "structure": {"cell": {"a": 4.542, "c": 16.979}, "sites": [["Pr", "2a", 0, 0, 0], ["Pr", "2b", 0, 0, 0.25], ["Zn", "4f", "1/3", "2/3", 0.1555], ["Sn", "4f", "1/3", "2/3", 0.6169]], "relaxed_in": "r²SCAN", "starting_structure": "a calculated one from the Materials Project"}, "values": {"sites": {"Pr1": {"Vzz_1e21_V_per_m2": null}, "Pr2": {"Vzz_1e21_V_per_m2": null}, "Zn": {"Vzz_1e21_V_per_m2": 2.21, "asymmetry": 0.0, "Vzz_axis": "along c", "isotope": "67Zn", "quadrupole_coupling_size_MHz": 6.51, "highest_NQR_line_MHz": 1.95}, "Sn": {"Vzz_1e21_V_per_m2": -5.29, "asymmetry": 0.0}}}, "ground_state": {"method": "r²SCAN", "program": "our DFT code", "energy_above_hull_meV_per_atom": 0, "magnetic_order_without_4f_moments": "none"}, "notes_on_the_results": {"notes": ["In 10²¹ V/m², Vzz comes out as +0.26 (asymmetry 0.00) at Pr1 and +2.25 (asymmetry 0.00) at Pr2. That isn't given as a value, since the 4f electrons are frozen as a round shell, which leaves out their own gradient.", "At Sn, a coarser mesh of k-points may change the gradient by up to a quarter, or by 0.04 × 10²¹ V/m² where it is small."]}, "run_times": {"this_property": ["Our DFT code, r²SCAN single point with electric field gradients (12 atoms, 784 k-points): 12 s on 16 vCPUs (AMD EPYC).", "Our DFT code, r²SCAN single point with electric field gradients (12 atoms, 363 k-points): 17 s on 4 vCPUs (AMD EPYC).", "Together these used 4.3 vCPU-minutes."]}}